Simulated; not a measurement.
{"formula": "GaSnON", "space_group": "Pca2_1", "property": "lattice thermal conductivity", "of": {"temperature_K": 300}, "method": {"name": "the phonons' Boltzmann equation with three-phonon, four-phonon and isotope scattering, and wave-like tunnelling between branches, on forces from r²SCAN+rVV10", "program": "The DFT code, phono3py 4.13 and FourPhonon 1.3, with our own scripts for the force constants", "known_error": "In our test of r²SCAN+rVV10 near 300 K on 14 crystals of layers or chains, and none of molecules, it was typically a factor of 1.4 from the measured value, and mostly too high."}, "notes": ["The conductivity is a mean over directions, for the perfect lattice as it is at 0 K, whether or not that survives to this temperature.", "The force constants were fitted to the forces in 86 randomly displaced supercells, with Born charges found by perturbation theory with r²SCAN.", "Across weak bonds the value is the least sure: in three layered crystals, other random supercells moved it by 11 to 24%, and the ratio of the best direction to the worst by up to 37%.", "The strongest bonds set the cubic forces' share, which says little of a loosely held atom.", "The carriers' medians are weighted by the heat that each mode carries, and that of the free path needn't be the product of the other two. These medians follow whichever modes still carry the heat, so more scattering can raise them.", "The carriers' speed along a direction is only its part that way, and the figures that name no direction are of the mean.", "Branches are counted from the lowest at each wavevector.", "The phonons' mesh has 495 wavevectors, and a listed mode's share of the heat is that of all its equivalent wavevectors together. The modes nearest Γ also stand for the longer waves that the mesh misses, so their shares, and those of the lowest frequencies, depend on the mesh.", "The grains' walls are taken to scatter every phonon. The values by axis within one grain include tunnelling.", "The crystal is taken as perfectly ordered, and any mixing of its elements on one kind of site, as in a solid solution, would usually lower the conductivity, and greatly if their masses differ widely.", "Wavevectors q are in the reciprocal axes of the conventional cell.", "The values leave out spin–orbit coupling.", "The remaining notes are on the crystal's structure and ground state.", "The gap in r²SCAN+rVV10 is typically 20 to 30% too narrow, by our tests."], "structure": {"cell": {"a": 5.531, "b": 8.757, "c": 5.156}, "sites": [["Ga", "4a", 0.0777, 0.0803, 0], ["Sn", "4a", 0.0429, 0.6787, 0.0132], ["O", "4a", 0.1057, 0.7534, 0.6279], ["N", "4a", 0.0955, 0.0962, 0.6267]], "relaxed_in": "r²SCAN+rVV10", "starting_structure": "a calculated one from the Open Quantum Materials Database"}, "values": {"conductivity_W_per_m_K": 24, "conductivity_by_axis_W_per_m_K": {"a": 30, "b": 3.9, "c": 38}, "isotopically_pure_conductivity_W_per_m_K": 25, "conductivity_in_100_nm_grains_W_per_m_K": 7.7, "conductivity_by_axis_within_one_100_nm_grain_W_per_m_K": {"a": 9.8, "b": 0.95, "c": 12}, "frequency_below_which_heat_is_carried_in_100_nm_grains_cm-1": {"50%": 66, "90%": 198}, "percent_of_heat_by_the_lowest_three_branches_in_100_nm_grains": 65, "lattice_thermal_diffusivity_mm2_per_s": 12, "isochoric_heat_capacity_MJ_per_m3_K": 2.06, "heat_carriers": {"median_free_path_nm": 270, "median_speed_km_per_s": 2.7, "median_lifetime_ps": 94, "percent_of_heat_capacity_that_carries_half_the_heat": 0.79}, "heat_carriers_along_the_best_direction": {"median_speed_km_per_s": 2.5, "median_lifetime_ps": 84, "percent_of_heat_capacity_that_carries_half_the_heat": 0.48}, "heat_carriers_along_the_worst_direction": {"median_speed_km_per_s": 1.6, "median_lifetime_ps": 210, "percent_of_heat_capacity_that_carries_half_the_heat": 0.07}, "frequency_below_which_heat_is_carried_cm-1": {"50%": 43, "90%": 115}, "percent_of_heat_by_frequency_cm-1": {"0 to 20": 8, "20 to 40": 38, "40 to 60": 25, "60 to 80": 16, "80 to 100": 2, "100 to 120": 2, "120 to 140": 1, "140 to 160": 1, "160 to 180": 2, "180 to 200": 2, "over 200": 3}, "percent_of_heat_by_branch": {"1": 26, "2": 31, "3": 30, "4": 1, "5": 1, "6": 0, "7 to 48": 11}, "modes_that_carry_the_most_heat": [{"branch": 3, "at": "q = (0, 0, 1/11)", "equivalent_wavevectors": 2, "frequency_cm-1": 34, "speed_km_per_s": 5.5, "lifetime_ps": 250, "percent_of_heat": 3.5}, {"branch": 3, "at": "q = (0, 1/5, 1/11)", "equivalent_wavevectors": 4, "frequency_cm-1": 34, "speed_km_per_s": 4.6, "lifetime_ps": 160, "percent_of_heat": 3.3}, {"branch": 2, "at": "q = (0, 0, 1/11)", "equivalent_wavevectors": 2, "frequency_cm-1": 18, "speed_km_per_s": 3.0, "lifetime_ps": 730, "percent_of_heat": 3.0}, {"branch": 3, "at": "q = (1/9, 1/5, 0)", "equivalent_wavevectors": 4, "frequency_cm-1": 33, "speed_km_per_s": 4.7, "lifetime_ps": 130, "percent_of_heat": 2.9}, {"branch": 3, "at": "q = (1/9, 1/5, 1/11)", "equivalent_wavevectors": 8, "frequency_cm-1": 45, "speed_km_per_s": 4.4, "lifetime_ps": 81, "percent_of_heat": 2.7}, {"branch": 1, "at": "q = (0, 1/5, 1/11)", "equivalent_wavevectors": 4, "frequency_cm-1": 19, "speed_km_per_s": 3.0, "lifetime_ps": 290, "percent_of_heat": 2.7}, {"branch": 2, "at": "q = (1/9, 1/5, 1/11)", "equivalent_wavevectors": 8, "frequency_cm-1": 30, "speed_km_per_s": 3.0, "lifetime_ps": 170, "percent_of_heat": 2.6}, {"branch": 2, "at": "q = (1/9, 0, 0)", "equivalent_wavevectors": 2, "frequency_cm-1": 21, "speed_km_per_s": 3.1, "lifetime_ps": 410, "percent_of_heat": 2.1}], "heat_capacity_weighted_anharmonic_linewidth_percent_of_frequency": 0.57, "cubic_forces_at_classical_thermal_displacements_percent_of_harmonic": 16, "four_phonon_percent_of_heat_carrying_phonons_scattering": 3, "tunnelling_percent_of_conductivity": 0}, "ground_state": {"method": "r²SCAN+rVV10", "program": "dft", "energy_above_hull_meV_per_atom": 76, "magnetic_order": "none"}, "notes_on_the_results": {"notes": ["The conductivity would be 3% higher without four-phonon scattering, and 6% lower in the relaxation-time approximation.", "Our own correction for the longest sound waves, which phono3py's mesh samples poorly, gives 13% of the conductivity.", "By the fitted force constants, the lowest optical mode at Γ is 79 cm⁻¹, moving the atoms mostly along c, with 87% of its kinetic energy on Sn; and the lowest mode of the waves that double the cell, at q = (0, 1/2, 0), is 7 cm⁻¹, moving the atoms mostly along a, with 53% of its kinetic energy on Sn and 32% on Ga. Under 40 cm⁻¹ the fit can be off by tens of cm⁻¹, and can hide a weak instability. A mode can be low because its atoms are heavy, so these shares needn't show which atom is held most loosely.", "A separate calculation of its harmonic spectrum, by frozen waves, found no imaginary mode at its own wavevectors."]}, "run_times": {"this_property": ["Drawing of randomly displaced supercells: 2 s on 4 vCPUs (AMD EPYC).", "r²SCAN+rVV10 single point, 84 runs: from 6 s (48 atoms, 2×2×2 k-mesh) to 19 s (80 atoms, 2×2×2 k-mesh) on 16 vCPUs, summing to 15 min.", "r²SCAN+rVV10 single point, 6 runs (48 atoms, 4 k-points): 12 to 17 s each on 4 vCPUs (AMD EPYC), summing to 87 s.", "r²SCAN DFPT permittivity and Born charges with their ground state (16 atoms, 72 k-points, further k-points of its own for the field's response): 32 s on 16 vCPUs (AMD EPYC).", "phono3py and FourPhonon, phonon Boltzmann transport with three-phonon scattering and randomly sampled four-phonon processes, after a fit of force constants to given forces (16 atoms, 495 three-phonon q-points): 4.1 min on 16 vCPUs (Intel Xeon).", "Together these used 5.5 vCPU-hours."]}}